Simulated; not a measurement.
{"formula": "C18H12ClCu2N4O2", "space_group": "Ama2", "property": "magnetic ground state among collinear orders", "method": {"name": "r²SCAN+rVV10", "program": "dft", "known_error": "On insulators without a U in our tests, it told rightly whether a magnet has a net moment or is an antiferromagnet in 124 of 135, missed measured ordered moments by 0.4 μB on average, and gave an order to 9 of 22 that really have none. Its competing phases and elements may have used any of our builds. Put on one zero, their energies agreed within 0.13 meV per atom in nine of ten, but about one magnetic run in fifty ended in another state."}, "notes": ["The moments are spins alone, and a site's is that within a sphere whose radius is about 0.4 of its atom's shortest bond.", "A label such as Cu2 counts that element's sites, in the structure's order.", "r²SCAN binds monovalent Cu in oxides too weakly against divalent Cu and the metal, by about 0.1 eV for each Cu atom in our test against measurement. So it makes Cu₂O unstable against CuO and Cu, though the real one is stable. r²SCAN binds monovalent Cu in halides too weakly against divalent Cu and the metal, by 0.3 to 0.5 eV for each Cu atom in our tests against measurement. So it makes the real CuCl, CuBr and CuI unstable, and halides with less Cu too stable.", "This is the lowest state found from eight collinear starts.", "Without a U, the gap in r²SCAN+rVV10 of a compound with moments on an open d shell can be several times too narrow."], "caution": "Some of these results are doubtful; see the notes after them.", "structure": {"cell": {"a": 13.205, "b": 10.076, "c": 11.764}, "sites": [["Cu", "4a", 0, 0, -0.002], ["Cu", "4b", 0.25, 0.0781, 0.3025], ["C", "8c", 0.011, 0.3082, 0.9889], ["C", "8c", 0.0315, 0.225, 0.5934], ["C", "8c", 0.0523, 0.1474, 0.4031], ["C", "8c", 0.1354, 0.2161, 0.6083], ["C", "8c", 0.145, 0.4428, 0.2942], ["C", "8c", 0.1941, 0.0363, 0.0848], ["C", "8c", 0.1945, 0.1767, 0.5164], ["C", "8c", 0.1964, 0.4776, 0.3938], ["C", "8c", 0.1972, 0.4104, 0.1965], ["O", "8c", 0.1501, 0.062, 0.1791], ["N", "8c", 0.1423, 0.0078, 0.9914], ["N", "8c", 0.1524, 0.141, 0.4165], ["H", "8c", 0.0167, 0.2406, 0.1619], ["H", "8c", 0.0233, 0.1168, 0.3209], ["H", "8c", 0.0628, 0.4404, 0.2963], ["H", "8c", 0.0916, 0.3016, 0.9716], ["H", "8c", 0.1573, 0.3861, 0.1191], ["H", "8c", 0.17, 0.2433, 0.6888], ["Cl", "4b", 0.25, 0.3402, 0.8668]], "relaxed_in": "r²SCAN+rVV10", "starting_structure": "a measured one from the Crystallography Open Database"}, "values": {"magnetic_order": "ferromagnetic", "kind_of_order_is_decided_in_this_method": false, "net_moment_μB_per_formula_unit": 1.0, "magnetisation_T": 0.03, "site_moments_μB": {"Cu2": 0.68, "O": 0.05, "N2": 0.06}}, "ground_state": {"method": "r²SCAN+rVV10", "program": "dft", "energy_above_hull_meV_per_atom": 223}, "notes_on_the_results": {"notes": ["The lowest orders that were compared lie within 1 meV per magnetic atom of each other, so in this method the crystal would order only below about 10 K, if at all, unless other pairs of spins couple more strongly.", "Its volume ends 6% smaller than in the measured structure from which it began. The calculation leaves out thermal and zero-point expansion.", "The magnetic order is undecided, since the lowest states are too close to rank with confidence. One of them has opposed spins and no net moment, and the values are for another."]}}